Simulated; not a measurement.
{"formula": "Sm2CoScO6", "space_group": "P2_1/c", "property": "point defect", "of": {"defect": "Sc on Co's site"}, "method": {"name": "DD-RSH-CAM supercell at one k-point, with the atoms held where r²SCAN left them after a search in PBEsol, and corrected for its size", "program": "VASP 6.6.1, with our DFT code for the band gap and the permittivities, and pydefect 0.10.1 for the correction"}, "notes": ["Charges from +2 to −2 were calculated, in a supercell of 80 atoms whose images lie 10.8 Å apart. There, at one mean-value k-point, away from Γ, VASP relaxed 15 defect structures with PBEsol, and then, with r²SCAN, the best at each charge that the defect held. A relaxation stops, often at its first step in the second functional, once it is predicted to gain under 4 meV more in the first or 8 meV in the second, and that gain is counted. One that runs out of steps may have up to 50 meV left. The size correction (after Kumagai and Oba) uses a static permittivity of 17.7 to 19.8 by axis.", "The remaining notes are on the crystal's structure and ground state.", "Sm is calculated as trivalent, with its 4f electrons held in the core, so their moment and levels are left out. Its PAW file is pslibrary's, regenerated with an added f projector that was set by agreement with VASP.", "Sm's empty 4f level may really lie below the conduction band, and narrow the gap.", "The gap in r²SCAN is usually too narrow, unless a real 4f level lies inside it."], "caution": "Some of these results are doubtful; see the notes after them.", "structure": {"cell": {"a": 5.378, "b": 5.567, "c": 9.348, "beta": 124.58}, "sites": [["Sm", "4e", 0.2346, 0.0569, 0.7495], ["Co", "2a", 0, 0, 0], ["Sc", "2d", 0.5, 0, 0.5], ["O", "4e", 0.143, 0.2135, 0.4504], ["O", "4e", 0.2396, 0.6965, 0.4523], ["O", "4e", 0.3322, 0.0264, 0.2398]], "relaxed_in": "r²SCAN", "starting_structure": "a calculated one from the Alexandria database"}, "values": {"stable_charges": null, "transition_levels": null}, "ground_state": {"method": "r²SCAN", "program": "our DFT code", "energy_above_hull_meV_per_atom": 9, "magnetic_order_without_4f_moments": "none"}, "notes_on_the_results": {"notes": ["VASP then ran DD-RSH-CAM on two of the defect's structures and on the perfect cell, with the atoms held. Those are the states that were stable in r²SCAN or might become so, with any other spin that lay lowest in PBEsol but that neither of the two could hold, and the hybrid hasn't tested any other charge. The valence-band top is the perfect cell's highest level, moved by r²SCAN's step from its k-point to the true top, and the gap of 6.3 eV is DD-RSH-CAM's by our DFT code. The 4f electrons of Sm are held in the core, so any band edge, level or trapping that they would bring is left out. DD-RSH-CAM's share of exact exchange falls from 100% at short range to 19% at long range, which is the inverse of the crystal's electronic permittivity, and is half way between at 0.3 Å. Where a band edge is made of d levels whose shell isn't full, DD-RSH-CAM's gap can be far too wide: by 1 to 3 eV in the monoxides from MnO to NiO (Liu et al., 2020, J. Phys.: Condens. Matter 32, 015502). In our tests it is 0.7 eV too wide in TiO₂, whose shell is empty, and in LiCoO₂, whose cobalt has no moment, it is 6.5 eV where HSE06 gives 4.2.", "Its levels in DD-RSH-CAM aren't settled, since not every run finished soundly.", "Counting from the valence-band top, the study from r²SCAN's energies, in HSE06's gap of 4.3 eV, has (+1/0) at 0.49 eV. That puts (+1/0) 3.82 eV below HSE06's conduction-band bottom. That study's energy at a charge of +1 isn't plain r²SCAN's, whose self-interaction tends to spread a carrier. The trapped hole's energy is taken from its orbital, as calculated in the same structure without that carrier. Not all of that study's levels are settled.", "These further numbers aren't settled. DD-RSH-CAM has only a state at a charge of 0, and so no level.", "An electron that might trap itself beside it wasn't sought. The host's Co may turn high-spin beside a defect, which wasn't sought, so lower states may have been missed."], "on_the_method": {"known_error": "This sort of defect wasn't checked systematically, but donors' levels deeper than 0.1 eV were 0.4 eV from measured ones on average, and anion vacancies' 0.2 eV."}}, "run_times": {"this_property": ["Our DFT code, r²SCAN DFPT permittivity and Born charges with their ground state (20 atoms, 72 k-points, 288-point k-mesh for the field's response in a reduced basis): 4.9 min on 16 vCPUs (Intel Xeon).", "Our DFT code, RPA@r²SCAN dielectric matrix at one q-point with its ground state (20 atoms, 2 k-points, 961 empty bands, 150 eV screening cutoff): 20 s on 16 vCPUs (Intel Xeon).", "Our DFT code, DD-RSH-CAM single point (20 atoms, 54 k-points): 3.1 min on 16 vCPUs (Intel Xeon).", "Our DFT code, DD-RSH-CAM's screened stand-in single point with band energies (20 atoms, 54 k-points, bands at 3 k-points): 2.7 min on 16 vCPUs (Intel Xeon).", "Our DFT code, r²SCAN single point (20 atoms, 36 k-points): 12 s on 4 vCPUs (Intel Xeon).", "Our DFT code, HSE06 single point with band energies (20 atoms, 54 k-points, bands at 3 k-points): 1.9 min on 16 vCPUs (AMD EPYC).", "Our DFT code, r²SCAN single point with band energies (20 atoms, 90 k-points, bands at 4 k-points): 24 s on 4 vCPUs (Intel Xeon).", "Our DFT code, r²SCAN DFPT Γ-point phonons, permittivity and Born charges with their ground state (20 atoms, 72 k-points, 288-point k-mesh for the field's response in a reduced basis): 17 min on 16 vCPUs (Intel Xeon).", "pydefect, finite-size charge corrections, 16 runs: 2 to 3 s each on 4 vCPUs (AMD EPYC), summing to 40 s.", "Its runs, timed or not, include those on the perfect crystal, and the semilocal search for the defect's structures."]}}